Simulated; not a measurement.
{"formula": "Rb3SrNi2F9", "space_group": "P-3m1", "property": "relaxed structure and formation energy", "method": {"name": "r²SCAN+U (U = 2.4 eV on Ni)", "program": "dft", "known_error": "On oxides and halides with a U in our tests, it missed measured formation enthalpies by 0.03 eV per atom and volumes by 1% on average. Its competing phases and elements may have used any of our builds. Put on one zero, their energies agreed within 0.13 meV per atom in nine of ten, but about one magnetic run in fifty ended in another state."}, "notes": ["A learned potential took the relaxation's first steps, and DFT finished it. No distortion of lower symmetry was looked for, except any that an order of spins or orbitals brings, so the crystal may be unstable against one.", "The hull is built from a list of measured and predicted phases of these elements, in the same method. Most of those were relaxed by a learned potential and then loosely by DFT, which in a few left the potential's cell as it was.", "The energies of the metals with a U, and of O₂, F₂ and Cl₂, each have a shift that is fitted to measured formation enthalpies.", "In our tests on fluorides of Cr and Co, the method favoured the metal's higher valence by about 0.2 eV per metal atom, which bears on the energy above the hull.", "A label such as Rb1 counts that element's sites, in the structure's order.", "The formation energy is relative to bcc Rb, fcc Sr (ferromagnetic in r²SCAN, unlike the real metal; the moments lower that metal by about 8 meV per Sr atom), Ni's fitted energy and F₂'s fitted energy.", "Our list of phases has no other structure of this formula, so none was compared.", "In our tests on five chlorides and bromides, the gap in r²SCAN with a U was up to 1.5 eV too narrow. We have tested no fluoride, whose gap may be several eV too narrow.", "r²SCAN+U can choose the wrong magnetic order, or give one to a crystal that really has none."], "structure": {"cell": {"a": 6.002, "c": 7.511}, "sites": [["Rb", "1a", 0, 0, 0], ["Rb", "2d", "1/3", "2/3", 0.3125], ["Sr", "1b", 0, 0, 0.5], ["Ni", "2d", "1/3", "2/3", 0.8484], ["F", "3e", 0.5, 0, 0], ["F", "6i", 0.1789, 0.8211, 0.6917]], "relaxed_in": "r²SCAN+U (U = 2.4 eV on Ni)", "before_relaxation": {"source": "a calculated one from the Alexandria database", "space_group": "P-3m1", "cell": {"a": 6.087, "c": 7.6}, "sites": [["Rb", "1a", 0, 0, 0], ["Rb", "2d", "1/3", "2/3", 0.3122], ["Sr", "1b", 0, 0, 0.5], ["Ni", "2d", "1/3", "2/3", 0.8466], ["F", "3e", 0.5, 0, 0], ["F", "6i", 0.1788, 0.8212, 0.6905]]}}, "values": {"formation_energy_eV_per_atom": -2.982, "energy_above_hull_meV_per_atom": 32, "band_gap_eV": 5.41, "gap_is_direct": false, "least_direct_gap_eV": 5.43, "density_g_per_cm3": 4.48, "volume_Å3_per_atom": 15.62, "magnetic_order": "antiferromagnetic", "kind_of_order_is_decided_in_this_method": true, "net_moment_μB_per_formula_unit": 0.0, "dimensions_of_bonding": 3, "is_polar": false, "nearest_neighbours_Å": {"Ni–F": 1.99, "Sr–F": 2.35, "Rb–F": 2.92}, "neighbours": {"Rb1": "12 F (6 at 2.97 and 6 at 3.00 Å) [RbF₁₂ cuboctahedron]", "Rb2": "12 F (3 at 2.92, 6 at 3.00 and 3 at 3.27 Å) [RbF₁₂ cuboctahedron]", "Sr": "6 F at 2.35 Å [SrF₆ octahedron, angles 86 to 94°]", "Ni": "6 F (3 at 1.99 and 3 at 2.07 Å) [NiF₆ octahedron]", "F1": "2 Ni at 2.07 Å (180° apart) and 4 Rb (2 at 2.92 and 2 at 3.00 Å)", "F2": "1 Ni at 1.99 Å, 1 Sr at 2.35 Å and 4 Rb (1 at 2.97, 2 at 3.00 and 1 at 3.27 Å)"}, "shortest_distances_of_other_pairs_Å": {"Rb–Ni": 3.49, "Rb–Sr": 3.74}, "lowest_mixture_of_other_formulas": [{"formula": "Rb3Ni2F7", "space_group": "I4/mmm", "share_of_atoms": 0.8, "formation_energy_eV_per_atom": -2.703, "structure_is_by_analogy": true}, {"formula": "SrF2", "space_group": "Fm-3m", "share_of_atoms": 0.2, "formation_energy_eV_per_atom": -4.254, "structure_is_from": "the Materials Project"}], "energy_above_that_mixture_meV_per_atom": 32}, "notes_on_the_results": {"notes": ["Through its 6 F, Sr shares corners with 6 Ni. Through its 6 F, Ni shares corners with 3 Sr and 3 Ni (Ni–F–Ni 180°). That count leaves out Rb.", "Occupations of the d shells' natural orbitals, out of 1 for each spin, with U = 2.4 eV on Ni: Ni, majority 1.00 × 5 and minority 1.00 × 3, 0.10 × 2.", "The band gap is indirect, from L to K. The least direct gap lies at L."]}, "run_times": {"relaxation_and_ground_state": ["The learned potential PET-OMat, first guess at the structure, which DFT may not use (15 atoms): 10 s on 4 vCPUs (AMD EPYC).", "r²SCAN+U single point, 9 runs: from 9 s (15 atoms, 36 k-points, light settings) to 52 s (15 atoms, 144 k-points, spin-polarised) on 4 vCPUs (Intel Xeon), summing to 3.2 min.", "r²SCAN+U single point, 4 runs (30 atoms, spin-polarised, light settings): from 5 s to 18 s (both of those: 24 k-points) on 16 vCPUs, summing to 38 s.", "r²SCAN+U relaxation (15 atoms, 36 k-points, spin-polarised, 5 steps): 5 s on 16 vCPUs (AMD EPYC).", "r²SCAN+U single point with band energies, 2 runs (15 atoms, 144 k-points, spin-polarised): 10 s (bands at 39 k-points) and 26 s (bands at 28 k-points) on 16 vCPUs.", "Together these used 35 vCPU-minutes."]}}